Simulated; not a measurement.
{"formula": "TiSn2V2S6", "space_group": "C2/m", "property": "magnetic moments under pressure", "method": {"name": "r²SCAN, from cells of slightly less and more volume with the shape and atoms relaxed, at 0 K", "program": "dft", "known_error": "In our tests of r²SCAN on three strongly magnetic metals, the net moment's fall with pressure was within 12% of the measured one in two of them, but three times too small in YFe₂, and in 29 crystals whose d ln m/d ln V was 1 or more, another meta-GGA found no magnetic order in half, and typically differed by a factor of two in the rest."}, "notes": ["The values leave out spin–orbit coupling.", "The remaining notes are on the crystal's structure and ground state.", "Without a U, r²SCAN can turn an insulating sulfide or selenide with moments into a metal, as r²SCAN did GaV₄S₈ in our tests, though most such metals had no gap in HSE06 either.", "r²SCAN can give a metal moments that are too large, or that the real one lacks, and can choose the wrong order."], "caution": "The crystal's structure or ground state is in some doubt; see the notes after the results.", "values": {"log_moment_slope_with_log_volume": 0.48, "hydrostatic_bulk_modulus_GPa": 55.3}, "structure": {"cell": {"a": 6.036, "b": 10.342, "c": 7.694, "beta": 104.84}, "sites": [["Ti", "2a", 0, 0, 0], ["Sn", "4h", 0, 0.287, 0.5], ["V", "4g", 0, 0.3465, 0], ["S", "4i", 0.3921, 0, 0.1977], ["S", "8j", 0.1057, 0.1673, 0.8187]], "relaxed_in": "r²SCAN", "starting_structure": "a calculated one from the Alexandria database"}, "ground_state": {"method": "r²SCAN", "program": "dft", "energy_above_hull_meV_per_atom": 82, "magnetic_order": "antiferromagnetic"}, "notes_on_the_results": {"notes": ["With 2% less and more volume (steps of 0.02 in ln V), and the shape and atoms relaxed, in the same magnetic order, the pressure changes by +1.15 and −1.06 GPa, which is a bulk modulus of 55.3 GPa. Each 1% of volume changes a by 0.40%, b by 0.32% and c by 0.28%, and the angles too.", "The integral of the spin density's size, which is 0.44 μB per atom, changes by −0.99% when squeezed and by +0.92% when stretched, so d ln m/d ln V is 0.48.", "The remaining notes are on the crystal's structure and ground state.", "In its magnetic order, a distortion strains the crystal by up to 0.6% and shifts atoms by up to 0.03 Å, which is averaged out in the structure that is given."]}, "run_times": {"this_property": ["r²SCAN relaxation in a fixed cell, 9 runs (22 atoms, 192 k-points, spin-polarised): from 87 s (1 step) to 4.0 min (5 steps) on 16 vCPUs (AMD EPYC), summing to 27 min."]}}